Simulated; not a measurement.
{"formula": "Cu2GaBS4", "space_group": "I-4", "property": "effective masses", "method": {"name": "r²SCAN without spin–orbit coupling or phonons, as the bare bands' conductivity masses, averaged over each edge's carriers at 300 K", "program": "The DFT code and BoltzTraP2 26.3.1", "known_error": "In our tests against HSE06 with spin–orbit coupling, r²SCAN's mean masses were 8% off for the electrons of 12 semiconductors and 13% off for the holes of nine, which were mostly too light."}, "notes": ["A carrier's mass is the harmonic mean over directions.", "The distance to the next band is the least at one k-point, among the states within 0.1 eV of the edge.", "The remaining notes are on the crystal's structure and ground state.", "r²SCAN puts Cu's and Ag's filled d levels too high, so such a compound's gap is typically 0.6 to 1.1 eV too narrow, and can close."], "structure": {"cell": {"a": 5.138, "c": 9.849}, "sites": [["Cu", "2a", 0, 0, 0], ["Cu", "2c", 0, 0.5, 0.25], ["Ga", "2b", 0, 0, 0.5], ["B", "2d", 0, 0.5, 0.75], ["S", "8g", 0.2184, 0.2778, 0.8627]], "relaxed_in": "r²SCAN", "starting_structure": "a calculated one from the Open Quantum Materials Database"}, "values": {"electron_mass_mₑ": 0.44, "electron_masses_by_direction_mₑ": {"in the ab plane": 0.4, "along c": 0.54}, "electron_density_of_states_mass_mₑ": 0.91, "effective_density_of_conduction_states_at_300_K_per_cm3": 2.2e+19, "conduction_bottom_at": "Γ", "distance_to_the_next_conduction_band_eV": 0.01, "hole_mass_mₑ": 1.3, "hole_masses_by_direction_mₑ": {"in the ab plane": 1.4, "along c": 1.1}, "hole_density_of_states_mass_mₑ": 2.0, "effective_density_of_valence_states_at_300_K_per_cm3": 7.3e+19, "valence_top_at": "Γ", "distance_to_the_next_valence_band_eV": 0.1}, "ground_state": {"method": "r²SCAN", "program": "dft", "energy_above_hull_meV_per_atom": 9, "magnetic_order": "none"}, "run_times": {"this_property": ["r²SCAN single point with band energies, 3 runs (8 atoms, 75 k-points): from 4 s (bands at 1 k-point) to 29 s (bands at 99 k-points) on 4 vCPUs, summing to 57 s.", "r²SCAN single point with band energies, 4 runs (8 atoms, 75 k-points): from 6 s (bands at 264 k-points) to 9 s (bands at 320 k-points) on 16 vCPUs (AMD EPYC), summing to 31 s.", "BoltzTraP2, band interpolation and Boltzmann transport (8 atoms, 5 bands, 685 irreducible k-points): 35 s on 4 vCPUs (Intel Xeon).", "Together these used 14 vCPU-minutes."]}}